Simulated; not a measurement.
{"formula": "Ba2FeGe2O7", "space_group": "P-42_1m", "property": "surface energy and band edges", "of": {"face": "(1 0 0)", "termination": "Ba, with O at 0.18 Å and GeO at 1.67 Å beneath it as cut"}, "method": {"name": "r²SCAN+U (U = 2.5 eV on Fe) on a slab, with HSE06 for the band edges that are marked so", "program": "dft", "known_error": "Magnets with a gap are untested, and on ten faces of other crystals ionisation energies were on average 0.8 eV too low in r²SCAN and 0.4 eV off in HSE06, and up to 1.7 and 1.1 too low. No slab in those tests had a U."}, "notes": ["Those differ slightly, which adds to the error of any difference between the runs, and can by itself fail a check.", "The slab was started in the crystal's magnetic order, and no other was tried at the face.", "The moments are sizes, for each element's outermost atoms, however deep those lie. Each is within a sphere whose radius is about 0.4 of its atom's shortest bond, so a change in that bond at the face changes the value by that alone.", "The cut isn't flat, but goes round some atoms.", "The cut breaks 21.4 Ba–O (2.77 to 3.02 Å) and 4.3 Fe–O (2.00 Å) bonds per nm², for the two new faces together.", "The slab is bare and stoichiometric. A learned potential (PET-OMat) chose its cut and starting positions, from which r²SCAN+U relaxed it, with its middle held. A reconstruction may have been missed.", "The remaining notes are on the crystal's structure and ground state.", "In our tests on oxides, the gap in r²SCAN with a U missed measured ones by 0.5 eV on average, and was about as often too wide as too narrow.", "r²SCAN+U can choose the wrong magnetic order, or give one to a crystal that really has none."], "caution": "Some of these results are doubtful; see the notes after them.", "values": {"surface_energy_J_per_m2": 1.1, "ionisation_energy_eV": 1.85, "electron_affinity_eV": -0.04, "ionisation_energy_hse06_eV": 2.14, "electron_affinity_hse06_eV": -0.32, "tensile_surface_stress_averaged_over_directions_N_per_m": -0.5, "outer_atoms_move_out_from_slab_middle_A": {"Ba": -0.1}, "moment_within_spheres_of_topmost_atoms_μB": {"Fe": 3.27}, "their_moment_within_spheres_in_the_crystal_μB": {"Fe": 3.36}}, "structure": {"cell": {"a": 8.516, "c": 5.493}, "sites": [["Ba", "4e", 0.1662, 0.6662, 0.4921], ["Fe", "2a", 0, 0, 0], ["Ge", "4e", 0.3615, 0.8615, 0.0351], ["O", "2c", 0, 0.5, 0.8419], ["O", "4e", 0.3642, 0.8642, 0.7209], ["O", "8f", 0.0793, 0.1879, 0.8187]], "relaxed_in": "r²SCAN+U (U = 2.5 eV on Fe)", "starting_structure": "a calculated one from the Materials Project", "slab": {"atoms": 72, "thickness_A": 25.5, "surface_cell": {"a": 5.49, "b": 8.52, "gamma": 90.0}}}, "ground_state": {"method": "r²SCAN+U", "program": "dft", "energy_above_hull_meV_per_atom": 0, "magnetic_order": "antiferromagnetic"}, "notes_on_the_results": {"notes": ["The slab's lowest empty level lies 0.7 eV below the crystal's conduction band. It isn't counted as a state of the face, since it is bound by under 0.7 eV, if at all, and so probably spreads into the vacuum.", "In HSE06 the crystal and the slab may have their open shells in different states, so its band edges are less sure.", "The surface stress isn't converged with thickness: a thinner slab gives -0.8 N/m.", "In the slab's middle, the orbitals that have a U started from the crystal's own filling. Near its faces they went on from a thinner slab's, which had started from that too. The free atoms were slightly shaken. Some or all of the outer Fe ions ended in another filling than the crystal's. The outer ions' other fillings weren't searched, and one may lie lower.", "Another cut of this face, which the learned potential puts about as low or lower, wasn't calculated to the end or failed a check.", "The remaining notes are on the crystal's structure and ground state.", "The lowest calculated mixture of competing phases rests on the fitted energy of Fe, with which that metal's compounds are usually off by 0.1 eV for each of its atoms, and seldom by over 0.3. Alloys and other metal-rich compounds of Fe are left out in r²SCAN+U, and one of them might lower the mixture."]}, "run_times": {"this_property": ["The learned potential PET-OMat, first guess at the structure, which DFT may not use (24 atoms): 13 s on 4 vCPUs (AMD EPYC).", "The learned potential PET-OMat, screening and relaxations of candidate slabs, 4 runs: from 3.6 min (at most 200 atoms, 1 face) to 8.4 min (at most 96 atoms, 11 faces) on 16 vCPUs, summing to 23 min.", "r²SCAN+U relaxation in a fixed cell, 2 runs (spin-polarised, cell with vacuum, 7 steps): 14 min (48 atoms, 6 k-points) and 34 min (72 atoms, 4 k-points) on 16 vCPUs (AMD EPYC).", "r²SCAN+U relaxation in a fixed cell (48 atoms, 6 k-points, spin-polarised, cell with vacuum, 8 steps): 25 min on 32 vCPUs (AMD EPYC).", "r²SCAN+U single point, 3 runs (24 atoms, spin-polarised): from 49 s to 1.7 min (both of those: 36 k-points) on 4 vCPUs (AMD EPYC), summing to 3.3 min.", "r²SCAN+U single point, 11 runs (spin-polarised, cell with vacuum): from 39 s (48 atoms, 3 k-points) to 4.4 min (120 atoms, 6 k-points) on 16 vCPUs (AMD EPYC), summing to 19 min.", "r²SCAN+U relaxation in a fixed cell, 8 runs (spin-polarised): from 53 s (24 atoms, 32 k-points, 5 steps) to 8.6 min (120 atoms, 4 k-points, cell with vacuum, 6 steps) on 16 vCPUs (AMD EPYC), summing to 33 min.", "r²SCAN+U single point with band energies, 4 runs (spin-polarised, cell with vacuum): from 5.3 min (72 atoms, 8 k-points, bands at 22 k-points) to 11 min (120 atoms, 6 k-points, bands at 17 k-points) on 16 vCPUs (AMD EPYC), summing to 29 min.", "r²SCAN+U single point with band energies (24 atoms, 16 k-points, bands at 1 k-point, spin-polarised): 36 s on 4 vCPUs (AMD EPYC).", "HSE06 single point (24 atoms, 16 k-points, spin-polarised): 49 s on 16 vCPUs (Intel Xeon).", "HSE06 single point (72 atoms, 4 k-points, spin-polarised, cell with vacuum): 1.9 h on 32 vCPUs (AMD EPYC).", "HSE06 single point, 2 runs (48 atoms, spin-polarised, cell with vacuum): 47 min (3 k-points) and 5.3 h (6 k-points) on 16 vCPUs (AMD EPYC).", "r²SCAN+U single point, with its SCF unconverged (72 atoms, 8 k-points, spin-polarised, cell with vacuum): 27 min on 16 vCPUs (AMD EPYC).", "r²SCAN+U single point (72 atoms, 8 k-points, spin-polarised, cell with vacuum): 63 min on 32 vCPUs (Intel Xeon).", "r²SCAN+U relaxation in a fixed cell, with its SCF unconverged (48 atoms, 6 k-points, spin-polarised, cell with vacuum): 13 min on 16 vCPUs (AMD EPYC).", "Together these used 256 vCPU-hours.", "These runs were for 4 cuts of its faces together."]}}